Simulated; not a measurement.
{"formula": "KAlSnS4", "space_group": "I-4", "property": "refractive index and optical absorption", "method": {"name": "r²SCAN+rVV10 by independent particles, moved to HSE06's gap, without excitons, local fields, phonons or spin–orbit coupling", "program": "dft", "known_error": "In our tests on 54 crystals with direct gaps over 1.2 eV, it missed the refractive index measured below the gap by 3% on average, while Abbe numbers were about a quarter too high, and absorption near the edge was often only half the measured."}, "notes": ["Coordinates of k are in the reciprocal axes of the conventional cell.", "The remaining notes are on the crystal's structure and ground state.", "The gap in r²SCAN+rVV10 is typically 20 to 30% too narrow, by our tests."], "values": {"refractive_index_at_long_wavelengths": 2.1, "electronic_permittivity": 4.43, "refractive_index_at_589_nm": 2.2, "refractive_index_at_589_nm_by_polarisation": {"across c": 2.23, "along c": 2.12}, "birefringence_at_long_wavelengths": 0.104, "birefringence_at_589_nm": 0.115, "abbe_number": 16, "onset_of_direct_absorption_at_1_per_μm_eV": 4.13, "onset_above_band_gap_eV": 0.11, "onset_of_direct_absorption_at_10_per_μm_eV": 4.28, "direct_absorption_at_589_nm_per_μm": 0, "efficiency_of_an_ideal_solar_cell_0.5_μm_thick_by_direct_absorption_percent": 0.0}, "structure": {"cell": {"a": 6.724, "c": 8.48}, "sites": [["K", "2a", 0, 0, 0], ["Al", "2c", 0, 0.5, 0.25], ["Sn", "2b", 0, 0, 0.5], ["S", "8g", 0.1783, 0.24, 0.3448]], "relaxed_in": "r²SCAN+rVV10", "starting_structure": "a calculated one from the Alexandria database"}, "ground_state": {"method": "r²SCAN+rVV10", "program": "dft", "energy_above_hull_meV_per_atom": 71, "magnetic_order": "none"}, "notes_on_the_results": {"notes": ["Every transition is moved up by 0.68 eV, which makes the least direct gap 4.07 eV, as in HSE06. The band gap in HSE06 is 4.03 eV, and without phonons nothing is absorbed between the two.", "The transition across r²SCAN+rVV10's least direct gap, at the zone-boundary point k = (0, 0, 1), is weak: its Kane energy 2|p|²/m is 0.30 eV, as a mean over polarisations (0.45 across c and 0.00 along c). That is summed over the 2 transitions within about 0.03 eV of the lowest. The first transition at that point whose mean Kane energy is 1 eV or more lies 1.22 eV higher.", "The polarisations' onsets lie close together: their spread, from where one reaches 1 per μm to where all do, is 0.03 eV.", "Up to 11 eV, the mean ε₂, smoothed by 0.1 eV, has peaks of 7.0 at 4.4 eV, 6.9 at 6.9 eV and 5.5 at 8.6 eV.", "The onsets share the error of HSE06's gap. In our tests on crystals other than halides to which it gave 4 to 6 eV, HSE06 missed 14 measured band gaps by 0.4 eV on average, nearly always too narrow, and 28 edges of absorption by as much, either way."]}, "run_times": {"this_property": ["HSE06 single point with band energies (7 atoms, 3×3×3 k-mesh, bands at 7 k-points): 13 s on 16 vCPUs (Intel Xeon).", "r²SCAN+rVV10 single point with independent-particle optics (7 atoms, 108 k-points, 60 bands, k·p interpolation between the k-points): 47 s on 4 vCPUs (Intel Xeon).", "r²SCAN+rVV10 single point with independent-particle optics (7 atoms, 108 k-points, 1 k-point for the optics, 16 empty bands): 23 s on 4 vCPUs (Intel Xeon).", "Together these used 8.1 vCPU-minutes."]}}